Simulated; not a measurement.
{"formula": "Sc3HfCu4", "space_group": "R-3m", "property": "relaxed structure and formation energy", "method": {"name": "r²SCAN", "program": "dft", "known_error": "On alloys and other crystals with few anions or none in our tests, it missed measured formation enthalpies by 0.05 eV per atom and volumes by 1.5% on average. Its competing phases and elements may have used any of our builds. Put on one zero, their energies agreed within 0.13 meV per atom in nine of ten, but about one magnetic run in fifty ended in another state."}, "notes": ["A learned potential took the relaxation's first steps, and DFT finished it. No distortion of lower symmetry was looked for, except any that an order of spins or orbitals brings, so the crystal may be unstable against one.", "The values with spin–orbit coupling rest on a further run, with no atom moved. All the others leave it out.", "The hull is built from a list of measured and predicted phases of these elements, in the same method. Most of those were relaxed by a learned potential and then loosely by DFT, which in a few left the potential's cell as it was.", "In our tests the cohesive energies of 22 transition metals missed by 0.4 eV per atom on average, and a compound carries its elements' errors in proportion.", "The states at the Fermi level are averaged over about 0.1 eV.", "A label such as Sc1 counts that element's sites, in the structure's order.", "The formation energy is relative to hcp Sc (ferromagnetic in r²SCAN, unlike the real metal; the moments lower that metal by about 40 meV per Sc atom), hcp Hf and fcc Cu.", "Our list of phases has no other structure of this formula, so none was compared."], "values": {"formation_energy_eV_per_atom": -0.22, "energy_above_hull_meV_per_atom": 26, "cohesive_energy_eV_per_atom": 4.47, "band_gap_eV": 0.0, "states_at_fermi_level_per_eV_per_atom": 0.7, "unenhanced_sommerfeld_coefficient_mJ_per_K2_per_mol_of_atoms": 1.65, "density_g_per_cm3": 6.98, "volume_Å3_per_atom": 16.89, "magnetic_order": "none", "formation_energy_with_spin_orbit_eV_per_atom": -0.222, "band_gap_with_spin_orbit_eV": 0.0, "states_at_fermi_level_with_spin_orbit_per_eV_per_atom": 0.69, "dimensions_of_bonding": 3, "is_polar": false, "nearest_neighbours_Å": {"Hf–Cu": 2.74, "Sc–Cu": 2.77}, "neighbours": {"Sc1": "8 Cu (6 at 2.82 and 2 at 2.86 Å) and 6 Sc at 3.21 Å", "Sc2": "8 Cu (4 at 2.77, 1 at 2.81 and 3 at 2.84 Å), 3 Sc at 3.21 Å and 3 Hf at 3.26 Å", "Hf": "8 Cu (2 at 2.74 and 6 at 2.78 Å) and 6 Sc at 3.26 Å", "Cu1": "5 Sc (1 at 2.77, 3 at 2.84 and 1 at 2.86 Å), 3 Hf at 2.78 Å and 6 Cu (3 at 3.16 and 3 at 3.24 Å)", "Cu2": "1 Hf at 2.74 Å, 7 Sc (3 at 2.77, 1 at 2.81 and 3 at 2.82 Å) and 6 Cu (3 at 3.24 and 3 at 3.30 Å)"}, "lowest_mixture_of_other_formulas": [{"formula": "ScCu", "space_group": "Pm-3m", "share_of_atoms": 0.75, "formation_energy_eV_per_atom": -0.27, "structure_is_from": "the Materials Project"}, {"formula": "Hf7Cu10", "space_group": "Cmce", "share_of_atoms": 0.164, "formation_energy_eV_per_atom": -0.19, "structure_is_from": "the Materials Project"}, {"formula": "Hf2Cu", "space_group": "I4/mmm", "share_of_atoms": 0.086, "formation_energy_eV_per_atom": -0.153, "structure_is_from": "the Materials Project"}], "energy_above_that_mixture_meV_per_atom": 26}, "structure": {"cell": {"a": 4.573, "c": 22.382}, "sites": [["Sc", "3a", 0, 0, 0], ["Sc", "6c", 0, 0, 0.2519], ["Hf", "3b", 0, 0, 0.5], ["Cu", "6c", 0, 0, 0.128], ["Cu", "6c", 0, 0, 0.3776]], "relaxed_in": "r²SCAN", "before_relaxation": {"source": "a calculated one from the Alexandria database", "space_group": "R-3m", "cell": {"a": 4.6, "c": 22.554}, "sites": [["Sc", "3a", 0, 0, 0], ["Sc", "6c", 0, 0, 0.2516], ["Hf", "3b", 0, 0, 0.5], ["Cu", "6c", 0, 0, 0.1274], ["Cu", "6c", 0, 0, 0.3773]]}}, "notes_on_the_results": {"notes": ["No lower state came from starting with parallel or opposed spins."]}, "run_times": {"relaxation_and_ground_state": ["The learned potential PET-MAD, first guess at the structure, which DFT may not use (8 atoms): 13 s on 4 vCPUs (AMD EPYC).", "r²SCAN single point, 8 runs (8 atoms): from 8 s (256 k-points, light settings) to 20 s (864 k-points) on 4 vCPUs (AMD EPYC), summing to 1.9 min.", "r²SCAN single point, 2 runs (16 atoms, 128 k-points, spin-polarised, light settings): 17 to 19 s each on 16 vCPUs (AMD EPYC).", "r²SCAN relaxation (8 atoms, 256 k-points, 4 steps): 18 s on 4 vCPUs (AMD EPYC).", "r²SCAN single point with band energies (8 atoms, 392 k-points, bands at 168 k-points): 10 s on 16 vCPUs (AMD EPYC).", "r²SCAN single point with density of states (8 atoms, 196 k-points, 1,568-point k-mesh for the density of states): 19 s on 4 vCPUs (AMD EPYC).", "r²SCAN+SOC single point with density of states (8 atoms, 196 k-points, 1,568-point k-mesh for the density of states): 25 s on 16 vCPUs (AMD EPYC).", "Together these used 30 vCPU-minutes."]}}